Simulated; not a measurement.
{"material": "Ni(111) on LiF(001) (rock salt structure)", "family": "metal films on oxides and halides", "design": {"metal": "Ni(111)", "substrate": "LiF(001)"}, "interface": "Ni(111) on LiF(001) (rock salt structure)", "metal_structure": "fcc", "model": "A clean film on a clean face, at 0 K. It is strained to a common cell with at least six of its atoms to a layer, and never to a smaller one or a multiple of that, even where the two lattices match, so it usually meets the face at many different sites. The work of adhesion is the work to part them, or twice the metal's surface energy if that is less. The contact angle follows from it by the Young–Dupré equation.", "method": "r²SCAN+rVV10 with PAW at 450 eV, in the DFT code. The learned potential PET-MAD searched for the face's reconstruction and the film's placing, and DFT relaxed the lowest that it found, with the ceramic's lower half held and the film's outer layers rigid. There is no dipole correction. Each material's crystal and surface energy, and an insulator's band edges, were calculated once beforehand, and aren't among this design's timed runs.", "check_against_measurements": {"summary": "The work of adhesion was compared with published wetting, mostly read at second hand (Harding 1970, Ogino 1973, Li 1992, Gladkikh 2015, and others). Nearly all is of liquid drops, whose works were divided by 0.78, the median ratio of the liquids' measured tensions to the calculated surface energies. On 46 pairs, changes were 0.73 J/m² off, against 0.84 for predicting none, but changes of substrate alone were no better than predicting none, and Fe, Co and Ni on silica came out about 1 J/m² too low. So the least change is supported only for a change of metal. A single contact angle, fitted to all pairs, does better, at 0.60. Pairs that reacted in the laboratory were left out, though some are allowed here, such as Ti on MgO. The angle was not scored, and the height and the barrier are unchecked. Three pairs that were found later, on Y₂O₃ and BaTiO₃, were missed by 0.4 to 0.6 J/m², and leave those figures nearly as they are. Only 16 of the listed crystals were compared, so the rest are unchecked, as are films of Sb, Bi and compounds.", "properties": {"work of adhesion": {"bar": "missed, with an error in a change of 0.73 J/m² where at most 0.45 was allowed, and 73% of signs right where 80% were needed", "least_change_taken_as_resolved": "0.8 J/m²"}}, "failed": {"a work of adhesion's change between two substrates": "an error in a change of 0.68 J/m², against a bar of 0.45 and 0.60 for predicting no change"}}, "warnings": ["The pair was screened for reactions by a potential with no spin, which can miss this metal's."], "work_of_adhesion_J_per_m2": 0.4, "work_to_part_J_per_m2": 0.4, "work_to_part_before_sides_relax_J_per_m2": 0.46, "work_to_part_by_PET_MAD_J_per_m2": 0.29, "given_back_as_sides_relax_J_per_m2": {"film": 0.03, "ceramic": 0.02}, "contact_angle_degrees": 147, "metal_surface_energy_J_per_m2": 2.47, "ceramic_surface_energy_mean_of_both_faces_J_per_m2": 0.54, "first_layer_above_highest_ceramic_atom_angstrom": 2.6, "first_layer_to_nearest_ceramic_atom": {"Ni–F": {"least_angstrom": 2.45, "mean_angstrom": 3.01, "film_atoms": 12, "film_atoms_near_the_least": 3, "near_means_within_angstrom": 0.35}, "Ni–Li": {"least_angstrom": 2.91, "mean_angstrom": 3.04, "film_atoms": 12, "film_atoms_near_the_least": 11, "near_means_within_angstrom": 0.35}}, "in_the_top_angstrom_of_a_cell_of_the_bare_face": "1 F and 1 Li", "area_angstrom2": 63.1, "film_principal_strains": [0.0537, -0.0401], "angle_as_laid_between_film_shortest_in_plane_bond_and_face_shortest_repeat_degrees": 5.7, "k_mesh": [4, 3, 1], "electron_barrier_with_HSE06_edges_eV": 6.44, "ceramic_HSE06_gap_on_its_mesh_eV": 11.8, "barrier_range_over_the_middle_atoms_eV": 0.09, "barrier_definition": "The bulk's HSE06 conduction edge, lined up on the electrostatic potential at the slab's middle atoms, less the slab's r²SCAN+rVV10 Fermi level. The range is the span of those atoms' line-ups. That span is between single sites of a thin, relaxed slab, and isn't the mean's error. In 173 test designs the innermost atoms alone moved the mean by at most about 0.25 eV.", "bulk_HSE06_and_r2SCAN_edges_seconds_on_16_CPUs": 9, "structure_relaxed_by_PET_MAD": {"cell_angstrom": [[2.81, 5.619, 0.0], [-8.428, 5.619, 0.0], [0.0, 0.0, 27.657]], "elements": ["F", "F", "F", "F", "F", "F", "F", "F", "Li", "Li", "Li", "Li", "Li", "Li", "Li", "Li", "F", "F", "F", "F", "F", "F", "F", "F", "Li", "Li", "Li", "Li", "Li", "Li", "Li", "Li", "F", "F", "F", "F", "F", "F", "F", "F", "Li", "Li", "Li", "Li", "Li", "Li", "Li", "Li", "F", "F", "F", "F", "F", "F", "F", "F", "Li", "Li", "Li", "Li", "Li", "Li", "Li", "Li", "F", "F", "F", "F", "F", "F", "F", "F", "Li", "Li", "Li", "Li", "Li", "Li", "Li", "Li", "Ni", "Ni", "Ni", "Ni", "Ni", "Ni", "Ni", "Ni", "Ni", "Ni", "Ni", "Ni", "Ni", "Ni", "Ni", "Ni", "Ni", "Ni", "Ni", "Ni", "Ni", "Ni", "Ni", "Ni", "Ni", "Ni", "Ni", "Ni", "Ni", "Ni", "Ni", "Ni", "Ni", "Ni", "Ni", "Ni", "Ni", "Ni", "Ni", "Ni", "Ni", "Ni", "Ni", "Ni", "Ni", "Ni", "Ni", "Ni"], "positions_angstrom": [[-4.215, 7.026, 5.5], [-4.215, 9.835, 5.5], [-1.405, 4.216, 5.5], [-1.405, 7.026, 5.5], [-4.215, 4.216, 5.5], [-7.024, 7.026, 5.5], [1.404, 4.216, 5.5], [-1.405, 1.407, 5.5], [-5.619, 5.622, 5.559], [-5.619, 8.431, 5.559], [-2.809, 2.812, 5.559], [-2.809, 5.622, 5.559], [-2.809, 8.431, 5.559], [0.0, 0.003, 5.559], [0.0, 2.812, 5.559], [0.0, 5.622, 5.559], [-5.619, 5.621, 7.512], [-5.619, 8.43, 7.512], [-2.809, 2.812, 7.512], [-2.809, 5.621, 7.512], [-2.809, 8.43, 7.512], [0.0, 0.002, 7.512], [0.0, 2.812, 7.512], [0.0, 5.621, 7.512], [-4.214, 7.026, 7.5], [-4.214, 9.835, 7.5], [-1.404, 4.216, 7.5], [-1.404, 7.026, 7.5], [-4.214, 4.216, 7.5], [-7.023, 7.026, 7.5], [1.405, 4.216, 7.5], [-1.404, 1.407, 7.5], [-4.214, 7.024, 9.497], [-4.214, 9.833, 9.497], [-1.405, 4.214, 9.497], [-1.405, 7.024, 9.497], [-4.214, 4.214, 9.497], [-7.024, 7.024, 9.497], [1.405, 4.214, 9.497], [-1.405, 1.405, 9.497], [-5.619, 5.619, 9.497], [-5.619, 8.428, 9.497], [-2.81, 2.81, 9.497], [-2.81, 5.619, 9.497], [-2.81, 8.428, 9.497], [0.0, 0.0, 9.497], [0.0, 2.81, 9.497], [0.0, 5.619, 9.497], [-5.64, 5.639, 11.524], [-5.655, 8.453, 11.555], [-2.793, 2.794, 11.522], [-2.805, 5.615, 11.512], [-2.82, 8.434, 11.511], [2.791, 5.62, 11.564], [0.026, 2.815, 11.564], [0.033, 5.597, 11.553], [-4.214, 7.023, 11.486], [-4.215, 9.835, 11.503], [-1.411, 4.215, 11.501], [-1.414, 7.026, 11.485], [-4.218, 4.214, 11.483], [-7.025, 7.027, 11.477], [1.404, 4.218, 11.41], [-1.408, 1.406, 11.489], [-4.224, 7.027, 13.501], [-4.226, 9.854, 13.523], [-1.393, 4.204, 13.522], [-1.407, 7.023, 13.503], [-4.22, 4.214, 13.502], [-7.031, 7.061, 13.659], [1.416, 4.219, 13.909], [-1.398, 1.381, 13.613], [-5.609, 5.613, 13.474], [-5.59, 8.411, 13.512], [-2.824, 2.816, 13.472], [-2.816, 5.621, 13.467], [-2.813, 8.427, 13.464], [2.833, 5.636, 13.531], [-0.027, 2.803, 13.526], [-0.033, 5.645, 13.507], [-6.761, 12.197, 16.188], [-4.165, 15.449, 16.054], [-4.383, 13.078, 16.167], [-8.853, 13.585, 16.29], [-6.287, 16.869, 16.281], [-6.524, 14.534, 16.253], [-10.93, 14.992, 16.272], [-8.363, 18.266, 16.267], [-8.611, 15.923, 16.28], [-13.025, 16.364, 16.246], [-10.444, 19.659, 16.271], [-10.689, 17.332, 16.278], [-5.766, 13.259, 18.164], [-6.024, 10.922, 18.142], [-3.453, 14.21, 18.147], [-7.875, 14.668, 18.215], [-8.105, 12.325, 18.203], [-5.509, 15.6, 18.162], [-9.991, 16.078, 18.217], [-10.227, 13.734, 18.218], [-7.647, 17.009, 18.217], [-12.106, 17.488, 18.191], [-12.333, 15.143, 18.211], [-9.755, 18.421, 18.215], [-4.827, 14.356, 20.155], [-5.061, 12.015, 20.155], [-5.295, 9.673, 20.155], [-6.934, 15.761, 20.155], [-7.168, 13.419, 20.155], [-7.402, 11.078, 20.155], [-9.041, 17.165, 20.155], [-9.275, 14.824, 20.155], [-9.509, 12.483, 20.155], [-11.148, 18.57, 20.155], [-11.382, 16.229, 20.155], [-11.616, 13.888, 20.155], [-6.544, 12.171, 22.157], [-3.968, 15.448, 22.157], [-4.202, 13.107, 22.157], [-8.651, 13.575, 22.157], [-6.075, 16.853, 22.157], [-6.309, 14.512, 22.157], [-10.758, 14.98, 22.157], [-8.182, 18.258, 22.157], [-8.416, 15.917, 22.157], [-12.865, 16.385, 22.157], [-10.29, 19.663, 22.157], [-10.524, 17.321, 22.157]]}, "structure_relaxed_by_DFT": {"cell_angstrom": [[2.81, 5.619, 0.0], [-8.428, 5.619, 0.0], [0.0, 0.0, 27.657]], "elements": ["F", "F", "F", "F", "F", "F", "F", "F", "Li", "Li", "Li", "Li", "Li", "Li", "Li", "Li", "F", "F", "F", "F", "F", "F", "F", "F", "Li", "Li", "Li", "Li", "Li", "Li", "Li", "Li", "F", "F", "F", "F", "F", "F", "F", "F", "Li", "Li", "Li", "Li", "Li", "Li", "Li", "Li", "F", "F", "F", "F", "F", "F", "F", "F", "Li", "Li", "Li", "Li", "Li", "Li", "Li", "Li", "F", "F", "F", "F", "F", "F", "F", "F", "Li", "Li", "Li", "Li", "Li", "Li", "Li", "Li", "Ni", "Ni", "Ni", "Ni", "Ni", "Ni", "Ni", "Ni", "Ni", "Ni", "Ni", "Ni", "Ni", "Ni", "Ni", "Ni", "Ni", "Ni", "Ni", "Ni", "Ni", "Ni", "Ni", "Ni", "Ni", "Ni", "Ni", "Ni", "Ni", "Ni", "Ni", "Ni", "Ni", "Ni", "Ni", "Ni", "Ni", "Ni", "Ni", "Ni", "Ni", "Ni", "Ni", "Ni", "Ni", "Ni", "Ni", "Ni"], "positions_angstrom": [[-4.215, 7.026, 5.5], [-4.215, 9.835, 5.5], [-1.405, 4.216, 5.5], [-1.405, 7.026, 5.5], [-4.215, 4.216, 5.5], [-7.024, 7.026, 5.5], [1.404, 4.216, 5.5], [-1.405, 1.407, 5.5], [-5.619, 5.622, 5.559], [-5.619, 8.431, 5.559], [-2.809, 2.812, 5.559], [-2.809, 5.622, 5.559], [-2.809, 8.431, 5.559], [0.0, 0.003, 5.559], [0.0, 2.812, 5.559], [0.0, 5.622, 5.559], [-5.619, 5.621, 7.512], [-5.619, 8.43, 7.512], [-2.809, 2.812, 7.512], [-2.809, 5.621, 7.512], [-2.809, 8.43, 7.512], [0.0, 0.002, 7.512], [0.0, 2.812, 7.512], [0.0, 5.621, 7.512], [-4.214, 7.026, 7.5], [-4.214, 9.835, 7.5], [-1.404, 4.216, 7.5], [-1.404, 7.026, 7.5], [-4.214, 4.216, 7.5], [-7.023, 7.026, 7.5], [1.405, 4.216, 7.5], [-1.404, 1.407, 7.5], [-4.214, 7.024, 9.497], [-4.214, 9.833, 9.497], [-1.405, 4.214, 9.497], [-1.405, 7.024, 9.497], [-4.214, 4.214, 9.497], [-7.024, 7.024, 9.497], [1.405, 4.214, 9.497], [-1.405, 1.405, 9.497], [-5.619, 5.619, 9.497], [-5.619, 8.428, 9.497], [-2.81, 2.81, 9.497], [-2.81, 5.619, 9.497], [-2.81, 8.428, 9.497], [0.0, 0.0, 9.497], [0.0, 2.81, 9.497], [0.0, 5.619, 9.497], [-5.628, 5.628, 11.466], [-5.636, 8.444, 11.488], [-2.791, 2.795, 11.47], [-2.801, 5.614, 11.459], [-2.81, 8.43, 11.459], [2.797, 5.619, 11.498], [0.015, 2.808, 11.497], [0.028, 5.605, 11.492], [-4.211, 7.024, 11.473], [-4.209, 9.834, 11.479], [-1.401, 4.212, 11.482], [-1.4, 7.022, 11.476], [-4.211, 4.213, 11.47], [-7.019, 7.024, 11.489], [1.41, 4.213, 11.469], [-1.399, 1.404, 11.464], [-4.211, 7.022, 13.425], [-4.213, 9.844, 13.444], [-1.392, 4.2, 13.442], [-1.396, 7.021, 13.424], [-4.209, 4.212, 13.42], [-7.021, 7.04, 13.511], [1.415, 4.209, 13.658], [-1.385, 1.381, 13.551], [-5.605, 5.604, 13.432], [-5.598, 8.42, 13.459], [-2.81, 2.822, 13.436], [-2.806, 5.624, 13.422], [-2.801, 8.421, 13.423], [2.828, 5.619, 13.47], [0.002, 2.806, 13.471], [-0.004, 5.623, 13.461], [-6.726, 12.199, 16.197], [-4.128, 15.453, 16.102], [-4.348, 13.094, 16.198], [-8.828, 13.583, 16.312], [-6.257, 16.87, 16.303], [-6.495, 14.539, 16.269], [-10.9, 14.991, 16.294], [-8.336, 18.266, 16.292], [-8.58, 15.92, 16.3], [-12.997, 16.373, 16.255], [-10.426, 19.662, 16.291], [-10.66, 17.33, 16.3], [-5.768, 13.266, 18.208], [-6.014, 10.926, 18.182], [-3.442, 14.207, 18.197], [-7.879, 14.664, 18.259], [-8.102, 12.322, 18.245], [-5.517, 15.603, 18.218], [-9.989, 16.079, 18.262], [-10.229, 13.734, 18.262], [-7.65, 17.008, 18.26], [-12.101, 17.48, 18.233], [-12.33, 15.138, 18.253], [-9.754, 18.42, 18.262], [-4.848, 14.351, 20.222], [-5.083, 12.01, 20.222], [-5.317, 9.668, 20.222], [-6.956, 15.756, 20.222], [-7.19, 13.414, 20.222], [-7.424, 11.073, 20.222], [-9.063, 17.16, 20.222], [-9.297, 14.819, 20.222], [-9.531, 12.478, 20.222], [-11.17, 18.565, 20.222], [-11.404, 16.224, 20.222], [-11.638, 13.883, 20.222], [-6.565, 12.166, 22.224], [-3.99, 15.444, 22.224], [-4.224, 13.102, 22.224], [-8.672, 13.57, 22.224], [-6.097, 16.848, 22.224], [-6.331, 14.507, 22.224], [-10.78, 14.975, 22.224], [-8.204, 18.253, 22.224], [-8.438, 15.912, 22.224], [-12.887, 16.38, 22.224], [-10.311, 19.658, 22.224], [-10.546, 17.316, 22.224]]}, "run_times": ["search of a film's placings with PET-MAD (128 atoms): 85 s on 16 vCPUs (AMD EPYC).", "r²SCAN+rVV10 relaxation of a slab (128 atoms): 578 s on 60 vCPUs (AMD EPYC).", "r²SCAN+rVV10 relaxation of a slab, 4 runs (48 to 80 atoms): 60 to 583 s each on 16 vCPUs (AMD EPYC, Intel Xeon).", "r²SCAN+rVV10 levels of a slab (128 atoms): 80 s on 60 vCPUs (AMD EPYC)."]}